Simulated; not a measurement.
{"formula": "BaP10", "space_group": "Cmc2_1", "property": "effective masses", "method": {"name": "r²SCAN without spin–orbit coupling or phonons, as the bare bands' conductivity masses, averaged over each edge's carriers at 300 K", "program": "The DFT code and BoltzTraP2 26.3.1", "known_error": "In our tests against HSE06 with spin–orbit coupling, r²SCAN's mean masses were 8% off for the electrons of 12 semiconductors and 13% off for the holes of nine, which were mostly too light."}, "notes": ["A carrier's mass is the harmonic mean over directions.", "The distance to the next band is the least at one k-point, among the states within 0.1 eV of the edge.", "Coordinates of k are in the reciprocal axes of the conventional cell.", "The remaining notes are on the crystal's structure and ground state.", "The gap in r²SCAN is typically 20 to 30% too narrow, by our tests."], "structure": {"cell": {"a": 6.486, "b": 12.86, "c": 12.123}, "sites": [["Ba", "4a", 0, 0.1869, 0], ["P", "4a", 0, 0.0682, 0.4482], ["P", "4a", 0, 0.0908, 0.726], ["P", "4a", 0, 0.1879, 0.5779], ["P", "4a", 0, 0.39, 0.4005], ["P", "4a", 0, 0.4087, 0.2234], ["P", "4a", 0, 0.4472, 0.9404], ["P", "8b", 0.2453, 0.3747, 0.8409], ["P", "8b", 0.2496, 0.0228, 0.1906]], "relaxed_in": "r²SCAN", "starting_structure": "a calculated one from the Materials Project"}, "values": {"electron_mass_mₑ": 1.4, "electron_masses_by_direction_mₑ": {"along c": 1.1, "along a": 1.2, "along b": 2.3}, "electron_density_of_states_mass_mₑ": 3.8, "effective_density_of_conduction_states_at_300_K_per_cm3": 1.8e+20, "conduction_bottom_at": "near k = (0.33, 0.67, 0)", "distance_to_the_next_conduction_band_eV": 0.0, "hole_mass_mₑ": 1.0, "hole_masses_by_direction_mₑ": {"along c": 0.78, "along b": 0.86, "along a": 2.0}, "hole_density_of_states_mass_mₑ": 1.6, "effective_density_of_valence_states_at_300_K_per_cm3": 4.9e+19, "valence_top_at": "Γ", "distance_to_the_next_valence_band_eV": 0.08}, "ground_state": {"method": "r²SCAN", "program": "dft", "energy_above_hull_meV_per_atom": 0, "magnetic_order": "none"}, "run_times": {"this_property": ["r²SCAN single point with band energies, 6 runs (22 atoms, 24 k-points): from 16 s (bands at 28 k-points) to 99 s (bands at 320 k-points) on 16 vCPUs, summing to 5.7 min.", "r²SCAN single point with band energies (22 atoms, 24 k-points, bands at 2 k-points): 10 s on 4 vCPUs (AMD EPYC).", "BoltzTraP2, band interpolation and Boltzmann transport (22 atoms, 9 bands, 475 irreducible k-points): 9 s on 4 vCPUs (Intel Xeon).", "Together these used 92 vCPU-minutes."]}}